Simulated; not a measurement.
{"formula": "TiFeRhSn", "space_group": "F-43m", "property": "plasma frequency and Fermi velocity", "method": {"name": "r²SCAN", "program": "The DFT code and BoltzTraP2 26.3.1", "known_error": "In our tests on 28 metals, its plasma frequencies missed the measured ones by 13% in the median and were mostly too high, most of all in the magnets Fe and FeSn, at 1.7 and 2.6 times the measured."}, "notes": ["BoltzTraP2 interpolated the bands from 396 irreducible k-points. The sums over the Fermi surface are at 300 K, without spin–orbit coupling, averaged over magnetic domains. The plasma frequency is Drude's, unscreened. All electrons are taken to have one mean free path λ, which isn't calculated. Correlations that make electrons heavier are left out.", "These are the figures of the magnetic order that is given, and can change much with that order.", "The remaining notes are on the crystal's structure and ground state.", "r²SCAN puts the magnetic metals Cr, Fe and Co too low in energy beside many of their compounds, so one that has been made can seem unstable, most of all where that element is among its competing phases. r²SCAN puts grey tin, the reference for Sn, about 0.1 eV per atom too far below white tin, the metal (against the real difference in Mehl et al., arXiv:2010.07168). So a metal's formation energy can be about 0.1 eV too high for each Sn atom, as our fit to measured intermetallics also finds, with a wide scatter. That changes its energy above the hull only where elemental Sn is a competing phase.", "r²SCAN can give a metal moments that are too large, or that the real one lacks, and can choose the wrong order."], "caution": "The crystal's structure or ground state is in some doubt; see the notes after the results.", "values": {"plasma_frequency_eV": 2.81, "rms_fermi_velocity_1e5_m_per_s": 3.69, "resistivity_times_mean_free_path_1e-16_ohm_m2": 23.5}, "structure": {"cell": {"a": 6.221}, "sites": [["Ti", "4a", 0, 0, 0], ["Fe", "4c", 0.25, 0.25, 0.25], ["Rh", "4d", 0.75, 0.75, 0.75], ["Sn", "4b", 0.5, 0.5, 0.5]], "relaxed_in": "r²SCAN", "starting_structure": "a calculated one from the Open Quantum Materials Database"}, "ground_state": {"method": "r²SCAN", "program": "dft", "energy_above_hull_meV_per_atom": 45, "magnetic_order": "antiferromagnetic"}, "notes_on_the_results": {"notes": ["On their own k-mesh, these sums have 0.33 states per eV and atom at the Fermi level.", "The remaining notes are on the crystal's structure and ground state.", "In its magnetic order, a distortion strains the crystal by up to 0.4%, which is averaged out in the structure that is given."]}, "run_times": {"this_property": ["r²SCAN single point with band energies, 5 runs (8 atoms, 720 k-points, spin-polarised): from 18 s (bands at 75 k-points) to 36 s (bands at 320 k-points) on 16 vCPUs (AMD EPYC), summing to 2.5 min.", "BoltzTraP2, band interpolation and Boltzmann transport, 3 runs (8 atoms, 10 bands): from 4 s (75 irreducible k-points) to 5 s (396 irreducible k-points) on 4 vCPUs (AMD EPYC), summing to 13 s.", "Together these used 40 vCPU-minutes."]}}